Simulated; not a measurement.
{"series": "dissociative adsorption, as the site changes (reaction: SiHCl₃(g) → SiCl₃* + H*; crystal: Ge; face: (001)-2×1; cover of the other sites: none)", "what_changes": "the site", "about": "These values are gathered from the members' own records, and the series may have further members that aren't given here. A pair of members is compared in the methods that have both. The methods disagree on it if two put it in opposite orders, each by more than any stated margin, and it's otherwise too close to tell if one is within that margin. Signs are counted likewise. A percentage is null where the mean size is within the margin. Agreement between methods doesn't show that they're right.", "quantities": [{"quantity": "the barrier from the lowest earlier minimum on the surface to the saddle, in eV", "methods_and_checks": ["Plane-wave PAW DFT on slabs in the DFT code, with no zero-point terms. A learned potential proposed the structures, r²SCAN+rVV10 converged them, and any other method is a single point on those. This sort of step missed our check against measurements. Against 3 measured activation energies of hydrides' and HCl's sticking on Si(001) and Ge(001), with zero-point terms added and the lowest of our mechanisms for each, r²SCAN+rVV10 was off by 0.33 eV on average (98% of their mean size), and too low in each. On the same structures the error was 0.26 eV (77%) in HSE06-D3(BJ), 0.21 eV (62%) in rev-vdW-DF2, 0.19 eV (57%) in RPBE. An apparent activation energy of sticking is only a rough measure of the saddle's energy from the gas. RPBE has no dispersion term, so can put a state that dispersion binds, as it does a large adsorbed molecule, far too high. The methods' agreement is therefore also counted without it."], "members": [{"member": "at neighbouring atoms of two dimers in one row (bare Ge and bare Ge)", "r²SCAN+rVV10": 0.42, "HSE06-D3(BJ)": 0.48, "rev-vdW-DF2": 0.42, "RPBE": 0.48}, {"member": "at the two atoms of one dimer (bare Ge and bare Ge)", "r²SCAN+rVV10": 0.58, "HSE06-D3(BJ)": 0.68, "rev-vdW-DF2": 0.59, "RPBE": 0.4}], "agreement": {"margin": 0.03, "all methods but RPBE": {"on_each_member's_sign": {"agree": 2, "disagree": 0}, "on_each_pair's_order": {"agree": 1, "disagree": 0}}, "all methods": {"on_each_member's_sign": {"agree": 2, "disagree": 0}, "on_each_pair's_order": {"agree": 0, "disagree": 1}}, "HSE06-D3(BJ) against r²SCAN+rVV10": {"on_each_member's_sign": {"agree": 2, "disagree": 0}, "on_each_pair's_order": {"agree": 1, "disagree": 0}, "mean_difference": 0.08, "mean_absolute_difference_as_percent_of_the_mean_size": 16.0, "mean_absolute_difference_in_changes_between_members_as_percent_of_their_mean_size": 25.0}, "rev-vdW-DF2 against r²SCAN+rVV10": {"on_each_member's_sign": {"agree": 2, "disagree": 0}, "on_each_pair's_order": {"agree": 1, "disagree": 0}, "mean_difference": 0.005, "mean_absolute_difference_as_percent_of_the_mean_size": 1.0, "mean_absolute_difference_in_changes_between_members_as_percent_of_their_mean_size": 6.3}, "RPBE against r²SCAN+rVV10": {"on_each_member's_sign": {"agree": 2, "disagree": 0}, "on_each_pair's_order": {"agree": 0, "disagree": 1}, "mean_difference": -0.06, "mean_absolute_difference_as_percent_of_the_mean_size": 24.0, "mean_absolute_difference_in_changes_between_members_as_percent_of_their_mean_size": 150.0}}}, {"quantity": "the largest rise on the whole way from the reactants to the products, any desorption included, in eV", "methods_and_checks": ["Plane-wave PAW DFT on slabs in the DFT code, with no zero-point terms. A learned potential proposed the structures, r²SCAN+rVV10 converged them, and any other method is a single point on those. This sort of step missed our check against measurements. Against 3 measured activation energies of hydrides' and HCl's sticking on Si(001) and Ge(001), with zero-point terms added and the lowest of our mechanisms for each, r²SCAN+rVV10 was off by 0.33 eV on average (98% of their mean size), and too low in each. On the same structures the error was 0.26 eV (77%) in HSE06-D3(BJ), 0.21 eV (62%) in rev-vdW-DF2, 0.19 eV (57%) in RPBE. An apparent activation energy of sticking is only a rough measure of the saddle's energy from the gas. RPBE has no dispersion term, so can put a state that dispersion binds, as it does a large adsorbed molecule, far too high. The methods' agreement is therefore also counted without it."], "members": [{"member": "at neighbouring atoms of two dimers in one row (bare Ge and bare Ge)", "r²SCAN+rVV10": 0.42, "HSE06-D3(BJ)": 0.48, "rev-vdW-DF2": 0.42, "RPBE": 0.73}, {"member": "at the two atoms of one dimer (bare Ge and bare Ge)", "r²SCAN+rVV10": 0.58, "HSE06-D3(BJ)": 0.68, "rev-vdW-DF2": 0.59, "RPBE": 0.79}], "agreement": {"margin": 0.03, "all methods but RPBE": {"on_each_member's_sign": {"agree": 2, "disagree": 0}, "on_each_pair's_order": {"agree": 1, "disagree": 0}}, "all methods": {"on_each_member's_sign": {"agree": 2, "disagree": 0}, "on_each_pair's_order": {"agree": 1, "disagree": 0}}, "HSE06-D3(BJ) against r²SCAN+rVV10": {"on_each_member's_sign": {"agree": 2, "disagree": 0}, "on_each_pair's_order": {"agree": 1, "disagree": 0}, "mean_difference": 0.08, "mean_absolute_difference_as_percent_of_the_mean_size": 16.0, "mean_absolute_difference_in_changes_between_members_as_percent_of_their_mean_size": 25.0}, "rev-vdW-DF2 against r²SCAN+rVV10": {"on_each_member's_sign": {"agree": 2, "disagree": 0}, "on_each_pair's_order": {"agree": 1, "disagree": 0}, "mean_difference": 0.005, "mean_absolute_difference_as_percent_of_the_mean_size": 1.0, "mean_absolute_difference_in_changes_between_members_as_percent_of_their_mean_size": 6.3}, "RPBE against r²SCAN+rVV10": {"on_each_member's_sign": {"agree": 2, "disagree": 0}, "on_each_pair's_order": {"agree": 1, "disagree": 0}, "mean_difference": 0.26, "mean_absolute_difference_as_percent_of_the_mean_size": 52.0, "mean_absolute_difference_in_changes_between_members_as_percent_of_their_mean_size": 62.5}}}, {"quantity": "the saddle's energy from the gas, in eV", "methods_and_checks": ["Plane-wave PAW DFT on slabs in the DFT code, with no zero-point terms. A learned potential proposed the structures, r²SCAN+rVV10 converged them, and any other method is a single point on those. This sort of step missed our check against measurements. Against 3 measured activation energies of hydrides' and HCl's sticking on Si(001) and Ge(001), with zero-point terms added and the lowest of our mechanisms for each, r²SCAN+rVV10 was off by 0.33 eV on average (98% of their mean size), and too low in each. On the same structures the error was 0.26 eV (77%) in HSE06-D3(BJ), 0.21 eV (62%) in rev-vdW-DF2, 0.19 eV (57%) in RPBE. An apparent activation energy of sticking is only a rough measure of the saddle's energy from the gas. RPBE has no dispersion term, so can put a state that dispersion binds, as it does a large adsorbed molecule, far too high. The methods' agreement is therefore also counted without it."], "members": [{"member": "at neighbouring atoms of two dimers in one row (bare Ge and bare Ge)", "r²SCAN+rVV10": 0.0, "HSE06-D3(BJ)": -0.12, "rev-vdW-DF2": 0.04, "RPBE": 0.73}, {"member": "at the two atoms of one dimer (bare Ge and bare Ge)", "r²SCAN+rVV10": 0.1, "HSE06-D3(BJ)": 0.0, "rev-vdW-DF2": 0.18, "RPBE": 0.79}], "agreement": {"margin": 0.03, "all methods but RPBE": {"on_each_member's_sign": {"agree": 0, "disagree": 1, "too_close_to_tell": 1}, "on_each_pair's_order": {"agree": 1, "disagree": 0}}, "all methods": {"on_each_member's_sign": {"agree": 0, "disagree": 1, "too_close_to_tell": 1}, "on_each_pair's_order": {"agree": 1, "disagree": 0}}, "HSE06-D3(BJ) against r²SCAN+rVV10": {"on_each_member's_sign": {"agree": 0, "disagree": 0, "too_close_to_tell": 2}, "on_each_pair's_order": {"agree": 1, "disagree": 0}, "mean_difference": -0.11, "mean_absolute_difference_as_percent_of_the_mean_size": 220.0, "mean_absolute_difference_in_changes_between_members_as_percent_of_their_mean_size": 20.0}, "rev-vdW-DF2 against r²SCAN+rVV10": {"on_each_member's_sign": {"agree": 1, "disagree": 0, "too_close_to_tell": 1}, "on_each_pair's_order": {"agree": 1, "disagree": 0}, "mean_difference": 0.06, "mean_absolute_difference_as_percent_of_the_mean_size": 120.0, "mean_absolute_difference_in_changes_between_members_as_percent_of_their_mean_size": 40.0}, "RPBE against r²SCAN+rVV10": {"on_each_member's_sign": {"agree": 1, "disagree": 0, "too_close_to_tell": 1}, "on_each_pair's_order": {"agree": 1, "disagree": 0}, "mean_difference": 0.71, "mean_absolute_difference_as_percent_of_the_mean_size": 1420.0, "mean_absolute_difference_in_changes_between_members_as_percent_of_their_mean_size": 40.0}}}, {"quantity": "the adsorption energy, in eV", "methods_and_checks": ["Plane-wave PAW DFT on slabs in the DFT code, with no zero-point terms. A learned potential proposed the structures, r²SCAN+rVV10 converged them, and any other method is a single point on those. This sort of step missed our check against measurements. Against 3 measured activation energies of hydrides' and HCl's sticking on Si(001) and Ge(001), with zero-point terms added and the lowest of our mechanisms for each, r²SCAN+rVV10 was off by 0.33 eV on average (98% of their mean size), and too low in each. On the same structures the error was 0.26 eV (77%) in HSE06-D3(BJ), 0.21 eV (62%) in rev-vdW-DF2, 0.19 eV (57%) in RPBE. An apparent activation energy of sticking is only a rough measure of the saddle's energy from the gas. RPBE has no dispersion term, so can put a state that dispersion binds, as it does a large adsorbed molecule, far too high. The methods' agreement is therefore also counted without it."], "members": [{"member": "at neighbouring atoms of two dimers in one row (bare Ge and bare Ge)", "r²SCAN+rVV10": -0.42, "HSE06-D3(BJ)": -0.6, "rev-vdW-DF2": -0.38, "RPBE": 0.25}, {"member": "at the two atoms of one dimer (bare Ge and bare Ge)", "r²SCAN+rVV10": -0.48, "HSE06-D3(BJ)": -0.67, "rev-vdW-DF2": -0.41, "RPBE": 0.38}], "agreement": {"margin": 0.03, "all methods but RPBE": {"on_each_member's_sign": {"agree": 2, "disagree": 0}, "on_each_pair's_order": {"agree": 0, "disagree": 0, "too_close_to_tell": 1}}, "all methods": {"on_each_member's_sign": {"agree": 0, "disagree": 2}, "on_each_pair's_order": {"agree": 0, "disagree": 1}}, "HSE06-D3(BJ) against r²SCAN+rVV10": {"on_each_member's_sign": {"agree": 2, "disagree": 0}, "on_each_pair's_order": {"agree": 1, "disagree": 0}, "mean_difference": -0.185, "mean_absolute_difference_as_percent_of_the_mean_size": 41.1, "mean_absolute_difference_in_changes_between_members_as_percent_of_their_mean_size": 16.7}, "rev-vdW-DF2 against r²SCAN+rVV10": {"on_each_member's_sign": {"agree": 2, "disagree": 0}, "on_each_pair's_order": {"agree": 0, "disagree": 0, "too_close_to_tell": 1}, "mean_difference": 0.055, "mean_absolute_difference_as_percent_of_the_mean_size": 12.2, "mean_absolute_difference_in_changes_between_members_as_percent_of_their_mean_size": 50.0}, "RPBE against r²SCAN+rVV10": {"on_each_member's_sign": {"agree": 0, "disagree": 2}, "on_each_pair's_order": {"agree": 0, "disagree": 1}, "mean_difference": 0.765, "mean_absolute_difference_as_percent_of_the_mean_size": 170.0, "mean_absolute_difference_in_changes_between_members_as_percent_of_their_mean_size": 316.7}}}, {"quantity": "the reaction energy, in eV", "methods_and_checks": ["Plane-wave PAW DFT on slabs in the DFT code, with no zero-point terms. A learned potential proposed the structures, r²SCAN+rVV10 converged them, and any other method is a single point on those. This sort of step missed our check against measurements. Against 3 measured activation energies of hydrides' and HCl's sticking on Si(001) and Ge(001), with zero-point terms added and the lowest of our mechanisms for each, r²SCAN+rVV10 was off by 0.33 eV on average (98% of their mean size), and too low in each. On the same structures the error was 0.26 eV (77%) in HSE06-D3(BJ), 0.21 eV (62%) in rev-vdW-DF2, 0.19 eV (57%) in RPBE. An apparent activation energy of sticking is only a rough measure of the saddle's energy from the gas. RPBE has no dispersion term, so can put a state that dispersion binds, as it does a large adsorbed molecule, far too high. The methods' agreement is therefore also counted without it."], "members": [{"member": "at neighbouring atoms of two dimers in one row (bare Ge and bare Ge)", "r²SCAN+rVV10": -1.56, "HSE06-D3(BJ)": -1.69, "rev-vdW-DF2": -1.24, "RPBE": -0.58}, {"member": "at the two atoms of one dimer (bare Ge and bare Ge)", "r²SCAN+rVV10": -1.76, "HSE06-D3(BJ)": -1.94, "rev-vdW-DF2": -1.42, "RPBE": -0.72}], "agreement": {"margin": 0.03, "all methods but RPBE": {"on_each_member's_sign": {"agree": 2, "disagree": 0}, "on_each_pair's_order": {"agree": 1, "disagree": 0}}, "all methods": {"on_each_member's_sign": {"agree": 2, "disagree": 0}, "on_each_pair's_order": {"agree": 1, "disagree": 0}}, "HSE06-D3(BJ) against r²SCAN+rVV10": {"on_each_member's_sign": {"agree": 2, "disagree": 0}, "on_each_pair's_order": {"agree": 1, "disagree": 0}, "mean_difference": -0.155, "mean_absolute_difference_as_percent_of_the_mean_size": 9.3, "mean_absolute_difference_in_changes_between_members_as_percent_of_their_mean_size": 25.0}, "rev-vdW-DF2 against r²SCAN+rVV10": {"on_each_member's_sign": {"agree": 2, "disagree": 0}, "on_each_pair's_order": {"agree": 1, "disagree": 0}, "mean_difference": 0.33, "mean_absolute_difference_as_percent_of_the_mean_size": 19.9, "mean_absolute_difference_in_changes_between_members_as_percent_of_their_mean_size": 10.0}, "RPBE against r²SCAN+rVV10": {"on_each_member's_sign": {"agree": 2, "disagree": 0}, "on_each_pair's_order": {"agree": 1, "disagree": 0}, "mean_difference": 1.01, "mean_absolute_difference_as_percent_of_the_mean_size": 60.8, "mean_absolute_difference_in_changes_between_members_as_percent_of_their_mean_size": 30.0}}}]}